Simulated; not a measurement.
{"formula": "InAs3", "space_group": "R-3m", "property": "band gap", "method": {"name": "HSE06, without phonons or spin–orbit coupling, but for the values that name the coupling", "program": "dft", "known_error": "In our tests HSE06 closed several narrow gaps, of up to 0.3 eV, and an optical one of 0.75 eV. A zero can also be false where the real crystal has a lower symmetry."}, "structure": {"cell": {"a": 7.888, "c": 10.464}, "sites": [["In", "6c", 0, 0, 0.2273], ["As", "18h", 0.1532, 0.8468, 0.5601]], "relaxed_in": "r²SCAN", "starting_structure": "a calculated one from the Alexandria database"}, "values": {"band_gap_eV": 0.0, "band_gap_with_spin_orbit_eV": 0.0}, "ground_state": {"method": "r²SCAN", "program": "dft", "energy_above_hull_meV_per_atom": 74, "band_gap_eV": 0.0, "magnetic_order": "none"}, "notes_on_the_results": {"notes": ["When HSE06 is made self-consistent with spin–orbit coupling, there is still no gap."]}, "run_times": {"this_property": ["HSE06 single point with band energies (8 atoms, 108 k-points, bands at 5 k-points): 36 s on 16 vCPUs (AMD EPYC).", "r²SCAN+SOC single point with band energies (8 atoms, 175 k-points, with a search for the band edges over many further k-points): 23 s on 16 vCPUs (AMD EPYC).", "HSE06+SOC single point with band energies (8 atoms, 108 k-points, bands at 3 k-points): 3.3 min on 32 vCPUs (AMD EPYC).", "Together these used 2.0 vCPU-hours."]}}